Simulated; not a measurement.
{"material": "amorphous As₂₁Se₇₉", "family": "infrared chalcogenide glasses", "design": {"base": "Se", "second": "As", "second_percent": 21, "third": null, "third_percent": 0, "fourth": null, "fourth_percent": 0}, "nominal_atomic_percent": {"As": 21.0, "Se": 79.0}, "method": "One cell of this glass, which learned potentials quenched from the melt and DFT then relaxed. One cell's values scatter about the glass's. The melts were cooled under a load, which was chosen to bring six trial glasses near their measured densities. So fast a quench leaves more disorder than a real glass has, and the composition may really crystallise or unmix. VASP then calculated the cells in r²SCAN+rVV10 at one k-point, without spin. A cell counts as relaxed if no force is over 0.15 eV/Å. A learned potential proposes how the ions follow a strain or a field, and directions in which it slides are pinned. That can leave one cell's modulus a fifth too high. The moduli are Voigt's averages, an upper bound. Neighbours are counted within 0.4 Å of the sum of their covalent radii but not across four-membered rings, and their means are over the atoms. The mean bond length averages each kind of bond's median. The formation energy is from the elements' crystals and molecules, whose runs had their own cutoff and k-meshes, with no correction. The electrons' responses are plain r²SCAN's. The spectrum is of independent electrons on a finer mesh, with the empty bands raised by HSE06's shift. Tauc's line is fitted where α is 100,000 to 400,000 per cm. The index is at 1550 nm, from that spectrum alone. The index leaves out the defects' absorption, below the Tauc gap or under 0.25 eV in r²SCAN. A nearly gapless cell's index can be a fifth from the others'.", "check_against_measurements": {"summary": "Against measurements on chalcogenide films and glasses, this method's mean error, and its root-mean-square error in a change, were: density 3% low and 4% (32 cases, and 1 with no value); Young's modulus 14% low and 20% (32 cases); index 7% high and 11% (18 cases); dielectric constant κ 4% high and 24% (8 cases, and 2 with no value); Tauc gap 22% low and 29% (27 cases). Over amorphous materials of all sorts, they were 1% high and 2% for 50 bond lengths, and 1% high and 13% for 53 coordination numbers. Between like materials the Tauc gap did no better than predicting no change. There were too few cases to judge dielectric constant κ. No formation energy or thermal conductivity was compared.", "properties": {"density": {"bar": "met", "least_change_taken_as_resolved": "10%"}, "Young's modulus": {"bar": "missed, with an error in a change of 20%, against a bar of 13% and 44% for predicting no change", "least_change_taken_as_resolved": "22%"}, "refractive index": {"bar": "missed, with an error in a change of 11%, against a bar of 3.5% and 22% for predicting no change", "least_change_taken_as_resolved": "13%"}, "mean bond length": {"bar": "missed, with an error in a change of 2.7% among films, against a bar of 2% and 22% for predicting no change", "least_change_taken_as_resolved": "4%"}, "mean coordination number": {"bar": "missed, with an error in a change of 13% (15% among films), against a bar of 10% and 69% for predicting no change", "least_change_taken_as_resolved": "17%"}}, "failed": {"Tauc gap, between like materials": "an error in a change of 29%, against a bar of 9% and 24% for predicting no change"}}, "atoms_in_the_cell": {"As": 22, "Se": 82}, "density_g_per_cm3": 4.37, "youngs_modulus_gpa": 11.663, "mean_coordination": 2.212, "mean_bond_length_angstrom": 2.395, "formation_energy_ev_per_atom": 0.018, "static_dielectric_constant": 8.831, "refractive_index": 2.725, "tauc_gap_ev": 1.5, "bulk_modulus_gpa": 11.882, "shear_modulus_gpa": 4.364, "electronic_dielectric_constant": 7.259, "hse06_gap_between_levels_at_gamma_ev": 1.844, "failures": [], "structure_from_the_learned_potential": {"cubic_cell_side_angstrom": 14.555, "positions_angstrom": {"As": [[1.371, 0.656, 7.011], [6.261, 10.626, 13.425], [4.637, 9.428, 10.569], [10.653, 4.102, 7.824], [11.92, 4.086, 2.603], [7.372, 12.585, 10.332], [4.311, 13.63, 14.484], [6.243, 6.96, 0.405], [13.859, 3.211, 5.61], [9.462, 7.81, 4.866], [2.989, 3.871, 13.393], [11.026, 7.687, 8.071], [10.442, 13.796, 0.965], [12.975, 14.261, 8.212], [1.621, 11.521, 14.142], [11.995, 11.521, 3.582], [2.578, 9.203, 1.951], [9.454, 6.497, 1.912], [0.623, 12.149, 3.176], [4.79, 14.27, 8.32], [13.341, 9.461, 10.13], [7.662, 14.113, 13.417]], "Se": [[14.36, 1.689, 8.552], [8.566, 3.995, 6.639], [3.115, 6.169, 12.622], [12.429, 5.26, 11.375], [12.6, 9.239, 0.891], [2.316, 7.651, 7.099], [12.555, 1.49, 11.586], [8.469, 10.504, 6.494], [4.545, 11.466, 11.922], [8.065, 8.222, 6.791], [1.387, 2.109, 5.099], [8.049, 8.07, 11.524], [4.895, 8.672, 13.964], [10.451, 10.67, 12.983], [4.772, 3.097, 10.601], [1.06, 9.611, 10.995], [1.57, 0.638, 13.084], [2.673, 2.253, 10.001], [9.188, 2.567, 4.819], [7.161, 2.063, 3.829], [4.22, 6.594, 3.691], [13.356, 7.41, 2.103], [7.656, 0.297, 11.118], [0.955, 4.138, 0.098], [10.168, 2.631, 9.694], [6.538, 11.227, 5.286], [2.324, 6.841, 2.214], [9.819, 5.867, 9.187], [4.543, 8.58, 4.775], [3.175, 12.353, 8.464], [6.522, 14.516, 4.691], [5.555, 5.857, 7.348], [11.259, 0.64, 6.798], [0.116, 4.735, 7.287], [13.36, 7.439, 8.8], [11.576, 0.547, 2.695], [14.136, 6.494, 12.372], [9.57, 0.762, 8.398], [8.699, 4.344, 1.032], [0.51, 11.71, 11.982], [8.073, 6.134, 3.838], [6.402, 5.485, 12.96], [3.551, 14.327, 2.152], [12.477, 5.587, 0.798], [12.535, 2.173, 1.261], [11.835, 3.46, 12.755], [6.206, 2.623, 8.777], [1.304, 9.163, 14.451], [6.882, 13.182, 8.052], [10.107, 12.886, 4.338], [13.767, 0.191, 13.089], [14.402, 12.485, 0.91], [3.035, 12.255, 3.086], [9.37, 1.017, 14.314], [2.455, 0.112, 10.994], [1.469, 6.035, 10.97], [5.866, 0.913, 14.273], [3.376, 3.419, 2.547], [10.753, 10.115, 2.062], [4.524, 0.228, 5.93], [11.318, 6.587, 5.938], [1.61, 2.342, 1.447], [0.819, 9.782, 3.576], [10.28, 8.796, 11.629], [8.345, 8.081, 0.459], [12.162, 9.871, 5.335], [10.902, 12.443, 11.404], [8.634, 4.738, 13.295], [14.019, 4.636, 3.684], [8.683, 12.94, 2.455], [11.998, 11.141, 7.312], [4.976, 3.609, 7.046], [6.344, 9.705, 3.563], [5.75, 11.926, 0.843], [14.26, 13.611, 6.286], [6.918, 9.307, 9.791], [14.066, 11.021, 8.44], [4.66, 4.069, 0.616], [1.803, 5.755, 5.913], [3.867, 6.736, 8.689], [9.604, 11.862, 9.599], [4.286, 10.326, 8.304]]}}, "structure_relaxed_by_dft": {"cubic_cell_side_angstrom": 14.56, "positions_angstrom": {"As": [[1.474, 0.758, 7.167], [6.211, 10.523, 13.37], [4.75, 9.337, 10.5], [10.589, 4.135, 7.767], [12.036, 3.999, 2.597], [7.434, 12.609, 10.431], [4.27, 13.593, 14.424], [6.262, 6.946, 0.364], [14.015, 3.156, 5.577], [9.565, 7.782, 4.857], [3.024, 3.712, 13.482], [11.14, 7.729, 8.045], [10.338, 13.817, 0.987], [12.955, 14.392, 8.172], [1.684, 11.414, 14.21], [11.959, 11.598, 3.701], [2.52, 9.138, 1.975], [9.478, 6.564, 1.83], [0.697, 12.142, 3.205], [4.737, 14.178, 8.479], [13.446, 9.572, 10.111], [7.662, 14.192, 13.459]], "Se": [[14.391, 1.78, 8.627], [8.518, 4.05, 6.542], [3.169, 5.99, 12.62], [12.453, 5.369, 11.378], [12.553, 9.261, 1.04], [2.241, 7.773, 7.224], [12.301, 1.666, 11.431], [8.497, 10.538, 6.297], [4.519, 11.387, 11.85], [8.183, 8.262, 6.773], [1.694, 2.312, 5.353], [8.134, 8.06, 11.514], [4.816, 8.625, 13.981], [10.438, 10.72, 12.937], [4.811, 3.102, 10.609], [1.139, 9.583, 11.037], [1.249, 0.547, 12.991], [2.67, 2.327, 10.096], [9.106, 2.596, 4.725], [7.033, 2.029, 3.888], [4.298, 6.5, 3.586], [13.3, 7.416, 2.26], [7.8, 0.328, 11.148], [0.972, 3.964, 0.128], [9.968, 2.783, 9.703], [6.465, 11.17, 5.232], [2.282, 6.793, 2.246], [9.848, 5.935, 9.147], [4.594, 8.473, 4.674], [3.154, 12.231, 8.642], [6.474, 14.49, 4.829], [5.516, 5.766, 7.222], [11.246, 0.837, 6.809], [14.41, 4.884, 7.224], [13.438, 7.48, 8.847], [11.628, 0.491, 2.659], [14.199, 6.5, 12.447], [9.587, 0.801, 8.444], [8.687, 4.394, 1.033], [0.719, 11.713, 11.983], [8.171, 6.134, 3.802], [6.415, 5.496, 12.907], [3.668, 14.25, 2.173], [12.536, 5.61, 0.86], [12.537, 2.107, 1.165], [11.798, 3.583, 12.756], [6.136, 2.527, 8.738], [1.221, 9.064, 14.474], [6.815, 13.092, 8.156], [10.038, 12.995, 4.425], [13.487, 0.111, 12.729], [14.507, 12.51, 0.934], [3.135, 12.229, 3.178], [9.32, 1.112, 14.401], [2.448, 0.142, 11.015], [1.476, 5.99, 11.013], [5.791, 0.927, 14.215], [3.389, 3.313, 2.574], [10.706, 10.202, 2.175], [4.46, 0.09, 6.073], [11.449, 6.564, 5.95], [1.766, 2.108, 1.369], [0.818, 9.773, 3.628], [10.356, 8.768, 11.641], [8.327, 8.145, 0.379], [12.111, 9.949, 5.482], [10.984, 12.4, 11.305], [8.641, 4.672, 13.276], [14.236, 4.434, 3.549], [8.613, 12.948, 2.561], [12.106, 11.33, 7.399], [4.908, 3.504, 6.999], [6.333, 9.712, 3.452], [5.743, 11.918, 0.735], [14.338, 13.805, 6.291], [7.055, 9.302, 9.747], [14.228, 11.075, 8.388], [4.679, 4.089, 0.713], [1.18, 6.284, 5.809], [3.824, 6.607, 8.593], [9.606, 11.849, 9.544], [4.27, 10.24, 8.27]]}}, "run_times": ["melt and quench on a learned NEP in LAMMPS, and an anneal on PET-MAD-S 1.6, 6 runs (97 to 104 atoms): 1,026 to 1,146 s each on 4 vCPUs (AMD EPYC).", "r²SCAN+rVV10 relaxation in VASP, 6 runs (97 to 104 atoms): 433 to 1,621 s each on 16 vCPUs (AMD EPYC, Intel Xeon).", "r²SCAN response to a field in VASP, 3 runs (97 to 104 atoms): 1,395 to 2,307 s each on 16 vCPUs (AMD EPYC, Intel Xeon).", "r²SCAN+rVV10 force constants in VASP, 3 runs (97 to 104 atoms): 516 to 942 s each on 16 vCPUs (AMD EPYC, Intel Xeon).", "r²SCAN+rVV10 elastic constants in VASP, 6 runs (97 to 104 atoms): 939 to 1,860 s each on 16 vCPUs (AMD EPYC, Intel Xeon).", "HSE06 levels in VASP, 4 runs (97 to 104 atoms): 166 to 419 s each on 16 vCPUs (AMD EPYC, Intel Xeon).", "r²SCAN optical spectrum in VASP, 4 runs (97 to 104 atoms): 440 to 786 s each on 16 vCPUs (AMD EPYC, Intel Xeon).", "r²SCAN response to a field in VASP, with no result: 66 s on 16 vCPUs (Intel Xeon)."]}